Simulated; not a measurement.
{"film": "amorphous In–Ga–Zn oxide (In:Ga:Zn = 2:3:1)", "defect": "an oxygen vacancy", "method": "Plane-wave PAW DFT in VASP 6.6.1, with the potentials In_d, Ga_d_GW, Zn, O and H, at 450 eV, in a periodic amorphous cell of about 72 metal atoms, made self-consistent at the one k-point (¼, ¼, ¼). Each run begins with a rough one in PBEsol, which in a charged cell gives a BRMIX warning, as it starts from neutral atoms. Every run is a single point at a structure that r²SCAN relaxed in our DFT code, in a cell that a learned potential had quenched. A defect's structure is a minimum from a search about one site. It needn't be the lowest there, nor its charge the stable one. The cell has one defect for about 100 O, and a uniform background cancels any charge. Its O are matched to the perfect film's by the least movement, which also names any vacant site, and a distance from the defect is from the nearest of that site and its H. r²SCAN and LAK are meta-GGAs, and HSE06 is a screened hybrid. A shift is a core electron's binding energy, as XPS sees it, less its element's mean in the perfect cell. An initial-state shift has no hole, and is that of the depth of r²SCAN's 1s level, for the metals too. A shift with the hole comes from the cost in total energy of taking an electron from one atom's O 1s, In 3d, Ga 2p or Zn 2p shell and out of the cell, while the valence electrons relax, without spin, and the atoms and the other core electrons are held. That cost less the 1s level's depth is set against its mean over eight O, or two atoms of that metal, drawn at random from the perfect cell, and the difference is added to the initial-state shift. A defect's cell is aligned with the perfect one on the levels of the half of the atoms that lie furthest from the defect. The atoms described are any hydroxyl's O, the nearest metal to any H on metal and, where electrons are trapped, the nearby metal or pair of metals whose spheres gain most s electrons in r²SCAN. Beside an H, those must also match the metals that hold the electrons in our DFT code. If that leaves no O or no metal, the most changed one is added, which is that within 4 Å whose 1s level the defect moves most, up or down. In, Ga and Zn count as bonded to O within 2.65, 2.35 and 2.5 Å, and to H within 2.45, 2.2 and 2.25, and H to O within 1.3.", "film's_making": "The film is modelled by 8 cubic, periodic and stoichiometric cells of 174 atoms, with no surface and no hydrogen of their own. A learned potential cooled each from a melt, at 10 K/ps from 1,900 to 700 K, at no pressure. r²SCAN relaxed the cells to zero pressure, though a cube keeps a shear stress of about 1 GPa, and aged them: it put a vacancy (neutral, and +2) or a proton at each O, or a hydride beside each metal atom, relaxed, undid that and relaxed again, and kept any form that was over 0.04 eV lower with no O–O or metal–metal bond. A wider search can still find lower ones. A sputtered or ALD film isn't made so, and its structure may differ.", "known_errors": "An initial-state shift can have the wrong sign beside a defect: in our first 450 or so defects, r²SCAN's hole added 0.4 to 1.0 eV at a hydroxyl, and took 0.3 to 1.0 eV from a metal with trapped electrons, 0.2 ± 0.1 from a hydride's metal and 0.1 ± 0.2 from an O beside a vacancy. Beside a charged defect that was alone, with no free carriers, the shifts would be roughly 0.2 eV higher for each positive charge and lower for each negative one, which can be 100% of them, and that isn't added. The few drawn atoms leave the zero of the shifts with a hole unsure by about 0.04 eV, or 8% of a shift of 0.5 eV. In five defects' cells, a cutoff of 600 eV or four k-points moved r²SCAN's shifts by at most 0.01 eV, or 2% of their mean size. Between gases, such shifts were within about 5% of those of PySCF with all electrons, though each metal had only two or three gases. No larger cell was tried, and no second code has repeated a film.", "lab_check": "Against hydroxyls' measured O 1s shifts in eight crystalline hydroxides and oxyhydroxides, r²SCAN's were 14% (0.16 eV) off on average, mostly too small, which passes our bar of 25%. LAK's and HSE06's were 12% off. In amorphous InGaZnO₄, ZnGa₂O₄ and ZnAl₂O₄, seven separations of O 1s from a metal's line, less the same in that metal's own oxide, were 92% (0.23 eV) off in r²SCAN, which misses that bar, though the sources themselves scatter by 0.1 to 0.3 eV. The shifts of metal–metal bonds in GaSe and InSe had the right sign and were 33% too small, but are too few for a test. No shift at a vacancy or a hydride was checked.", "series": "XPS shifts: oxygen vacancies in amorphous In–Ga–Zn oxide (In:Ga:Zn = 2:3:1)", "cell": {"name": "cell 1, site 167", "atoms_with_no_defect": "In24 Ga36 Zn12 O102", "side_Å": 13.03, "film's_density_g/cm³": 5.81}, "charge": "+2", "metals_about_the_vacant_site_in_the_perfect_film": "InGa2Zn", "atoms_within_4_Å_of_the_defect_or_described_below,_by_their_numbers_in_this_cell,_xyz_in_Å": "the vacant site: 0.00 0.00 0.00; O 159: -1.45 -0.18 1.09; Ga 46: -0.83 1.57 0.68; O 114: -0.35 -1.41 -1.44; O 100: 0.21 1.93 -0.86; Ga 56: -1.88 -1.14 -0.44; Zn 70: 1.05 -2.01 0.04; In 3: 1.99 0.93 -1.52; O 139: 2.43 -1.02 -0.75; O 171: 0.39 2.08 1.94; Ga 49: 2.01 1.12 1.96; O 73: 1.89 -0.61 2.53; O 83: 0.26 -2.76 1.70; O 161: 2.92 1.44 0.37; O 120: -2.44 2.35 0.40; Ga 34: 0.41 -1.27 -3.19; Zn 68: 0.08 -1.35 3.29; O 129: -3.46 -0.23 -0.84; O 112: 1.28 0.29 -3.43; O 145: -2.33 -2.93 -0.26; Ga 54: 0.32 3.79 -0.98", "atoms": [{"line": "O 1s of atom 159", "is": "the most changed O within 4 Å", "neighbours_(and_how_many_O_each_metal_has)": "Ga at 1.85 Å (4 O), Ga at 1.91 Å (4 O), In at 2.29 Å (5 O)", "from_the_defect_Å": 1.82, "in_the_perfect_film": "Ga at 2.01 Å (5 O), In at 2.04 Å (5 O), Ga at 2.08 Å (5 O), Ga at 2.18 Å (5 O)", "moved_from_there_Å": 0.89, "initial-state_shift_in_r²SCAN_eV": 0.85, "of_which_the_change_from_the_perfect_film_eV": 1.11, "shift_with_the_hole_eV": {"r²SCAN": 0.78, "LAK": 0.81, "HSE06": 0.83}}, {"line": "Ga 2p of atom 56", "is": "the most changed metal within 4 Å", "neighbours": "O at 1.85, 1.86, 1.86 and 1.86 Å; nearest metal Zn at 2.99 Å", "from_the_defect_Å": 2.24, "in_the_perfect_film": "O at 1.88, 1.89, 1.94, 1.95 and 2.08 Å; nearest metal Ga at 2.94 Å", "moved_from_there_Å": 0.29, "initial-state_shift_in_r²SCAN_eV": 0.71, "of_which_the_change_from_the_perfect_film_eV": 0.67, "shift_with_the_hole_eV": {"r²SCAN": 0.65, "LAK": 0.67, "HSE06": 0.7}}], "other_atoms_within_4_Å": {"columns": "the atom (and its neighbours), its distance from the defect in Å, its initial-state shift in r²SCAN, and the change in that from the perfect film, in eV", "rows": ["Ga 46 (4 O, was 5 O) 1.90 0.24 0.43", "O 114 (Ga2Zn) 2.05 0.76 0.99", "O 100 (InGa2) 2.12 0.40 0.87", "Zn 70 (4 O) 2.27 0.75 0.36", "In 3 (5 O, was 6 O) 2.67 0.23 0.27", "O 139 (InGaZn) 2.74 0.03 0.35", "O 171 (Ga3) 2.87 0.26 -0.23", "Ga 49 (4 O) 3.02 0.23 0.11", "O 73 (Ga2Zn, was Ga2Zn2) 3.21 0.46 -0.26", "O 83 (GaZn3) 3.26 0.60 -0.02", "O 161 (InGa2) 3.28 0.41 0.17", "O 120 (Ga2Zn) 3.41 0.19 0.60", "Ga 34 (4 O) 3.46 0.11 0.41", "Zn 68 (5 O) 3.56 0.46 -0.13", "O 129 (Ga3) 3.57 1.24 1.02", "O 112 (In2GaZn, was InGaZn) 3.67 -0.02 -0.01", "O 145 (InGaZn2) 3.75 0.94 0.90", "Ga 54 (4 O) 3.93 -0.22 0.33"]}, "initial-state_shifts_in_r²SCAN_of_the_cell's_101_O": {"mean_change_from_the_perfect_film_of_the_12_within_4_Å_eV": 0.46, "greatest_eV": {"here": 1.24, "at_the_same_sites_in_the_perfect_film": 1.22}, "number_over_+0.8_eV": {"here": 8, "at_the_same_sites_in_the_perfect_film": 3}}, "rough_addition_to_the_shifts_beside_the_defect_if_it_were_alone,_with_no_background_or_free_carriers,_as_a_point_charge_in_the_film's_calculated_static_permittivity_eV": 0.4, "mean_seconds_for_one_hole_on_16_vCPUs,_with_the_last_two_starting_from_r²SCAN's_orbitals": {"the start in PBEsol": 308, "r²SCAN": 492, "LAK": 624, "HSE06": 2964}, "run_times": ["r²SCAN ground state, with core levels and field gradients, in VASP, 2 runs (173 to 174 atoms): 530 to 830 s each on 16 vCPUs (AMD EPYC).", "single points with a core hole in r²SCAN, then LAK, then HSE06, in VASP, 2 runs (173 atoms): 3,853 to 4,927 s each on 16 vCPUs (AMD EPYC).", "LAK ground state, with core levels and field gradients, in VASP (173 atoms): 885 s on 16 vCPUs (Intel Xeon).", "HSE06 ground state, with core levels and field gradients, in VASP (173 atoms): 3,855 s on 16 vCPUs (AMD EPYC)."]}